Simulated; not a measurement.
{"formula": "Ca(AsF6)2", "space_group": "P-4m2", "property": "electric field gradients and quadrupole couplings", "method": {"name": "r²SCAN+rVV10", "program": "dft", "known_error": "In our tests on 74 crystals, 83 quadrupole couplings of various elements lay typically 10% from the measured ones, and within 25% four times in five, though small ones can be far off."}, "notes": ["The gradients are for atoms at rest. Vzz is the tensor's principal value of largest size. A coupling is the size of eQVzz/h, for the isotope's tabulated quadrupole moment Q (Stone, IAEA, INDC(NDS)-0833, 2021). A site's number counts its element's sites in the structure's order.", "The remaining notes are on the crystal's structure and ground state.", "The gap of a halide in r²SCAN+rVV10 is typically 25 to 35% too narrow, by our tests."], "structure": {"cell": {"a": 5.281, "c": 7.47}, "sites": [["Ca", "1a", 0, 0, 0], ["As", "2g", 0, 0.5, 0.2522], ["F", "2g", 0, 0.5, 0.0123], ["F", "2g", 0, 0.5, 0.4778], ["F", "8l", 0.2269, 0.2619, 0.2347]], "relaxed_in": "r²SCAN+rVV10", "starting_structure": "a calculated one from the Materials Project"}, "values": {"sites": {"Ca": {"Vzz_1e21_V_per_m2": -0.69, "asymmetry": 0.0, "isotope": "43Ca", "quadrupole_coupling_size_MHz": 0.685, "highest_NQR_line_MHz": 0.147}, "As": {"Vzz_1e21_V_per_m2": 1.93, "asymmetry": 0.6, "Vzz_axis": "at right angles to c", "isotope": "75As", "quadrupole_coupling_size_MHz": 14.5, "highest_NQR_line_MHz": 7.67}, "F1": {"Vzz_1e21_V_per_m2": 15.6, "asymmetry": 0.45}, "F2": {"Vzz_1e21_V_per_m2": 21.6, "asymmetry": 0.02}, "F3": {"Vzz_1e21_V_per_m2": 18.4, "asymmetry": 0.21}}}, "ground_state": {"method": "r²SCAN+rVV10", "program": "dft", "energy_above_hull_meV_per_atom": 42, "magnetic_order": "none"}, "notes_on_the_results": {"notes": ["By Löwdin's projections, As's p orbital along the axis of Vzz holds 0.56 electrons, and the two across it 0.57 each on average. These counts move charge from anions to cations, so they compare only between sites with like neighbours, and to about 0.03 electron. In our tests an imbalance of under 0.2 electron followed the gradient poorly.", "The remaining notes are on the crystal's structure and ground state.", "The crystal lies 42 meV per atom above another structure of this formula, one built by analogy with a form of MnAs₂F₁₂, in space group I-42d."]}, "run_times": {"this_property": ["r²SCAN+rVV10 single point with electric field gradients (15 atoms, 245 k-points): 15 s on 4 vCPUs (AMD EPYC).", "r²SCAN+rVV10 single point (15 atoms, 245 k-points): 27 s on 4 vCPUs (AMD EPYC).", "Together these used 2.8 vCPU-minutes."]}}